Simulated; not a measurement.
{"material": "Mo₂S₃ on β-Ga₂O₃(100)", "family": "contacts to zinc oxide and gallium oxide", "design": {"semiconductor": "beta-Ga2O3", "face": "(100)", "contact": "Mo2S3"}, "name": "Mo₂S₃ on β-Ga₂O₃(100)", "semiconductor": "beta-Ga2O3", "semiconductor_face": "(100)", "contact": "Mo2S3", "contact_structure": "relaxed from COD 1527605", "contact_space_group": "P2_1/m", "spin": "none, so any magnetic order is left out", "terminating_element": null, "segregated_element": null, "method": "Periodic cells of alternating semiconductor and contact, each with two interfaces and its own orientation of the contact, which takes the strain. The learned potential PET-MAD chose each cell's endings and arrangement. The DFT code then relaxed all but the semiconductor's middle in r²SCAN (PAW, 480 eV). A barrier joins r²SCAN's Fermi level to the bulk's HSE06 band edges through the electrostatic potential in that middle. It and the interface energy are means of the cell's two interfaces. The interface energy is against the bulk semiconductor and the strained contact, whose strain energy is the learned potential's, at the chemical potentials given, which are in the middle of any range that is left free, and against the pure element for any added atoms. That with no reservoir has each cell at the potentials that favour it least, of those that the two crystals allow. A relaxation has settled once its forces are under 0.12 eV/Å and the next step promises under 0.03 eV, or once they are under 0.35 eV/Å and two steps have gained under 0.03 eV.", "check_against_measurements": {"summary": "This method failed its comparison with measurements on such contacts. Against published electron barriers of 28 contacts on ZnO and β-Ga₂O₃, it was 0.57 eV off (root mean square), and 0.28 eV too low on average. The difference between two contacts was 0.75 eV off, which is worse than the 0.25 eV of predicting none, as it makes barriers vary with the metal far more than measured ones do. Compounds and interface energies are unchecked. That comparison came before the search was made to favour stoichiometric faces, and a rerun of most of its cases was still worse than predicting none. The calculated gaps of ZnO and β-Ga₂O₃ are only 2.50 and 4.19 eV, against a measured 3.35 (as quoted in Allen's thesis, University of Canterbury, 2008) and 4.88 (as quoted by Mock et al., Physical Review B 96, 245205, 2017), so hole barriers are probably too low. So these values are this method's, and aren't known to be a real contact's.", "properties": {}}, "notes": ["with one cell, the barrier is that of the arrangement found, and another search could give a different one", "every interface is clean and at 0 K; the search lets the outer 3 to 4 Å of each crystal mix, which for a reactive metal can take up most or all of the contact, as that may be only 11 Å thick", "the search is short and can miss the lowest arrangement, and the barriers have no image lowering or band bending", "the k-mesh is shifted to leave out the zone's centre, so states at a band's very edge aren't sampled; a negative barrier means that the Fermi level lies in the band, and its size is rough", "in choosing the cells, any more or less O than a stoichiometric face has was priced at whichever end of the semiconductor's range of chemical potentials favours it least"], "caution": "Some of these results are doubtful; see the notes after them.", "electron_barrier_eV": 2.23, "hole_barrier_eV": 1.95, "hse06_band_gap_eV": 4.19, "interface_energy_J_per_m2": 0.5, "interface_energy_with_no_reservoir_J_per_m2": 0.81, "values_are": "means over the cells", "cells_without_a_result": 0, "barrier_standard_error_eV": 0.27, "barrier_standard_error_is": "from the 0.27 eV by which such a contact's cells usually scatter", "chemical_potentials_against_the_elements_eV": {"Ga": -2.61, "O": -1.74, "Mo": -1.02, "S": -0.68}, "cells": [{"contact_face": "(001)", "contact_strains_percent": [-5.4, -5.4], "area_angstrom2": 35.3, "formula": "Ga32Mo12O48S20", "electron_barrier_eV": 2.23, "hole_barrier_eV": 1.95, "interface_energy_J_per_m2": 0.5, "k_mesh": [6, 4, 1], "largest_force_eV_per_angstrom": 0.123, "relaxation_settled": true, "thickest_mixed_layer_angstrom": 0.0, "contact_atoms": 32, "contact_atoms_over_3.6_angstrom_from_the_semiconductors": 28, "structure_from_the_learned_potential": {"lattice_angstrom": [[0.0, 5.808, 0.0], [-6.077, 0.0, 0.0], [3.019, 1.58, 39.856]], "species": ["S", "S", "Mo", "Mo", "Mo", "Mo", "S", "S", "S", "S", "O", "O", "O", "O", "Ga", "Ga", "Ga", "Ga", "O", "O", "O", "O", "Ga", "Ga", "Ga", "Ga", "O", "O", "O", "O", "O", "O", "O", "O", "Ga", "Ga", "Ga", "Ga", "O", "O", "O", "O", "Ga", "Ga", "Ga", "Ga", "O", "O", "O", "O", "O", "O", "O", "O", "Ga", "Ga", "Ga", "Ga", "O", "O", "O", "O", "Ga", "Ga", "Ga", "Ga", "O", "O", "O", "O", "O", "O", "O", "O", "Ga", "Ga", "Ga", "Ga", "O", "O", "O", "O", "Ga", "Ga", "Ga", "Ga", "O", "O", "O", "O", "S", "S", "S", "S", "Mo", "Mo", "Mo", "Mo", "S", "S", "S", "S", "Mo", "Mo", "S", "S", "S", "S", "Mo", "Mo", "S", "S"], "cartesian_positions_angstrom": [[-0.0, 0.918, -16.944], [-3.042, 0.899, -16.909], [-2.981, 4.521, -15.47], [-0.063, 4.542, -15.491], [-4.614, 2.259, -15.359], [-1.467, 2.239, -15.357], [-4.57, 0.042, -14.156], [-1.52, 0.056, -14.092], [-3.04, 2.935, -13.727], [-0.003, 2.995, -13.688], [-1.518, 1.683, -10.968], [-4.557, 1.683, -10.97], [-1.521, 4.208, -10.941], [-4.557, 4.208, -10.942], [-6.077, 2.944, -10.726], [-3.039, 2.942, -10.728], [-1.518, 0.049, -10.071], [-4.556, 0.049, -10.072], [0.002, 0.062, -9.014], [-3.038, 0.062, -9.014], [-6.076, 2.914, -8.819], [-3.038, 2.914, -8.819], [-1.519, 2.947, -7.799], [-4.556, 2.947, -7.799], [-3.038, 5.762, -7.061], [-6.077, 5.761, -7.061], [-1.519, 4.561, -6.946], [-4.556, 4.562, -6.948], [-4.557, 1.345, -6.862], [-1.519, 1.346, -6.862], [-3.038, 0.16, -5.041], [0.001, 0.16, -5.041], [-3.038, 2.77, -4.931], [0.0, 2.77, -4.931], [-1.519, 1.561, -4.864], [-4.557, 1.561, -4.864], [-3.038, 4.38, -4.054], [0.0, 4.38, -4.054], [-1.519, 4.423, -3.02], [-4.557, 4.423, -3.02], [-1.519, 1.426, -2.931], [-4.557, 1.426, -2.931], [0.0, 1.469, -1.897], [-3.038, 1.469, -1.897], [-1.519, 4.288, -1.087], [-4.557, 4.288, -1.087], [0.0, 3.079, -1.02], [-3.038, 3.079, -1.02], [0.0, 5.69, -0.913], [-3.038, 5.69, -0.913], [-1.519, 4.504, 0.913], [-4.557, 4.504, 0.913], [-1.519, 1.308, 1.02], [-4.557, 1.308, 1.02], [0.0, 0.099, 1.087], [-3.038, 0.099, 1.087], [-1.519, 2.918, 1.897], [-4.557, 2.918, 1.897], [0.0, 2.961, 2.931], [-3.038, 2.961, 2.931], [0.0, 5.772, 3.02], [-3.038, 5.772, 3.02], [-4.557, 0.006, 4.054], [-1.519, 0.006, 4.054], [0.0, 2.826, 4.864], [-3.038, 2.826, 4.864], [-4.557, 1.616, 4.931], [-1.519, 1.616, 4.931], [-4.558, 4.227, 5.043], [-1.519, 4.228, 5.044], [-6.076, 3.04, 6.863], [-3.038, 3.04, 6.863], [-0.001, 5.632, 6.948], [-3.039, 5.632, 6.949], [-4.559, 4.432, 7.062], [-1.521, 4.432, 7.062], [-6.075, 1.439, 7.799], [-3.036, 1.439, 7.799], [-4.556, 1.47, 8.819], [-1.517, 1.47, 8.819], [-4.559, 4.324, 9.015], [-1.52, 4.324, 9.016], [-3.039, 4.337, 10.072], [-0.001, 4.337, 10.073], [-4.558, 1.443, 10.729], [-1.52, 1.441, 10.728], [-3.038, 0.177, 10.941], [-6.075, 0.177, 10.942], [-0.002, 2.702, 10.969], [-3.039, 2.702, 10.968], [-1.529, 1.397, 13.69], [-4.558, 1.447, 13.724], [-3.038, 4.32, 14.095], [-0.008, 4.348, 14.161], [-0.052, 2.13, 15.349], [-2.992, 2.14, 15.367], [-1.59, 5.652, 15.49], [-4.491, 5.672, 15.474], [-4.55, 3.484, 16.914], [-1.536, 3.468, 16.937], [-3.054, 0.602, 17.204], [0.007, 0.582, 17.129], [-3.154, 2.598, 18.806], [0.087, 2.576, 18.755], [-3.057, 4.606, 19.895], [-0.016, 4.647, 19.739], [-1.524, 1.355, 19.973], [-4.58, 1.312, 20.11], [-1.427, 3.361, 21.065], [-4.683, 3.384, 21.099], [-1.528, 5.389, 22.714], [-4.594, 5.35, 22.675]]}, "structure_relaxed_in_r2scan": {"lattice_angstrom": [[0.0, 5.808, 0.0], [-6.077, 0.0, 0.0], [3.012, 1.557, 39.984]], "species": ["S", "S", "Mo", "Mo", "Mo", "Mo", "S", "S", "S", "S", "O", "O", "O", "O", "Ga", "Ga", "Ga", "Ga", "O", "O", "O", "O", "Ga", "Ga", "Ga", "Ga", "O", "O", "O", "O", "O", "O", "O", "O", "Ga", "Ga", "Ga", "Ga", "O", "O", "O", "O", "Ga", "Ga", "Ga", "Ga", "O", "O", "O", "O", "O", "O", "O", "O", "Ga", "Ga", "Ga", "Ga", "O", "O", "O", "O", "Ga", "Ga", "Ga", "Ga", "O", "O", "O", "O", "O", "O", "O", "O", "Ga", "Ga", "Ga", "Ga", "O", "O", "O", "O", "Ga", "Ga", "Ga", "Ga", "O", "O", "O", "O", "S", "S", "S", "S", "Mo", "Mo", "Mo", "Mo", "S", "S", "S", "S", "Mo", "Mo", "S", "S", "S", "S", "Mo", "Mo", "S", "S"], "cartesian_positions_angstrom": [[0.01, 0.917, -16.965], [-3.05, 0.891, -16.963], [-3.045, 4.49, -15.546], [0.005, 4.494, -15.574], [-4.559, 2.232, -15.446], [-1.511, 2.227, -15.445], [-4.566, 0.048, -14.197], [-1.515, 0.046, -14.205], [-3.035, 2.931, -13.769], [0.002, 2.943, -13.781], [-1.519, 1.684, -10.966], [-4.556, 1.682, -10.968], [-1.517, 4.204, -10.942], [-4.558, 4.206, -10.944], [-6.075, 2.941, -10.718], [-3.038, 2.943, -10.721], [-1.518, 0.046, -10.074], [-4.557, 0.046, -10.073], [0.001, 0.055, -9.011], [-3.037, 0.058, -9.012], [-6.077, 2.922, -8.82], [-3.038, 2.921, -8.822], [-1.519, 2.953, -7.8], [-4.557, 2.953, -7.801], [-3.039, 5.769, -7.056], [-6.076, 5.769, -7.056], [-1.519, 4.569, -6.955], [-4.558, 4.568, -6.955], [-4.557, 1.351, -6.868], [-1.52, 1.35, -6.868], [-3.038, 0.165, -5.032], [-0.0, 0.165, -5.032], [-3.038, 2.77, -4.931], [0.0, 2.77, -4.931], [-1.519, 1.561, -4.864], [-4.557, 1.561, -4.864], [-3.038, 4.38, -4.054], [0.0, 4.38, -4.054], [-1.519, 4.423, -3.02], [-4.557, 4.423, -3.02], [-1.519, 1.426, -2.931], [-4.557, 1.426, -2.931], [0.0, 1.469, -1.897], [-3.038, 1.469, -1.897], [-1.519, 4.288, -1.087], [-4.557, 4.288, -1.087], [0.0, 3.079, -1.02], [-3.038, 3.079, -1.02], [0.0, 5.69, -0.913], [-3.038, 5.69, -0.913], [-1.519, 4.504, 0.913], [-4.557, 4.504, 0.913], [-1.519, 1.308, 1.02], [-4.557, 1.308, 1.02], [0.0, 0.099, 1.087], [-3.038, 0.099, 1.087], [-1.519, 2.918, 1.897], [-4.557, 2.918, 1.897], [0.0, 2.961, 2.931], [-3.038, 2.961, 2.931], [0.0, 5.772, 3.02], [-3.038, 5.772, 3.02], [-4.557, 0.006, 4.054], [-1.519, 0.006, 4.054], [0.0, 2.826, 4.864], [-3.038, 2.826, 4.864], [-4.557, 1.616, 4.931], [-1.519, 1.616, 4.931], [-4.558, 4.222, 5.034], [-1.519, 4.222, 5.034], [-6.076, 3.038, 6.868], [-3.038, 3.038, 6.868], [0.0, 5.628, 6.953], [-3.038, 5.628, 6.952], [-4.557, 4.427, 7.056], [-1.519, 4.427, 7.056], [-6.076, 1.434, 7.799], [-3.038, 1.434, 7.798], [-4.557, 1.468, 8.819], [-1.519, 1.467, 8.818], [-4.557, 4.327, 9.011], [-1.519, 4.328, 9.01], [-3.038, 4.34, 10.072], [0.0, 4.34, 10.072], [-4.558, 1.444, 10.719], [-1.518, 1.444, 10.717], [-3.037, 0.182, 10.942], [-6.077, 0.18, 10.944], [0.0, 2.704, 10.966], [-3.038, 2.702, 10.964], [-1.514, 1.447, 13.768], [-4.556, 1.459, 13.756], [-3.033, 4.344, 14.188], [-0.007, 4.342, 14.188], [-0.004, 2.163, 15.433], [-3.033, 2.158, 15.431], [-1.516, 5.704, 15.56], [-4.557, 5.708, 15.533], [-4.543, 3.5, 16.948], [-1.526, 3.474, 16.952], [-3.052, 0.576, 17.222], [0.015, 0.581, 17.216], [-3.149, 2.634, 18.844], [0.102, 2.602, 18.792], [-3.062, 4.607, 19.995], [-0.006, 4.64, 19.84], [-1.52, 1.341, 19.974], [-4.575, 1.308, 20.128], [-1.432, 3.315, 21.124], [-4.684, 3.345, 21.176], [-1.531, 5.37, 22.744], [-4.598, 5.367, 22.757]]}}], "notes_on_the_results": {"notes": ["the search could add or remove atoms at the chemical potentials given, as if from a reservoir, and the interface energy includes what that gained; had the two crystals been their only source, with pure elements left over, the same cells would give 0.81 J/m², or less if those elements reacted in turn", "the valence edge is the highest level on the k-mesh, without spin–orbit coupling, so the gap and the hole barrier may be a little over this method's converged values"]}, "run_times": ["structure search with the learned potential PET-MAD, 2 runs (112 to 117 atoms): 442 to 704 s each on 16 vCPUs (AMD EPYC, Intel Xeon).", "r²SCAN relaxation (112 atoms): 162 s on 16 vCPUs (Intel Xeon).", "r²SCAN single point (112 atoms): 494 s on 16 vCPUs (Intel Xeon)."]}